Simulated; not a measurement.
{"formula": "Y8AsP3Te4", "space_group": "R-3m", "property": "optical response and colour of a metal", "method": {"name": "r²SCAN+rVV10", "program": "dft", "known_error": "In our tests on 21 metals, its reflectance near 633 nm missed the measured one by 4 percentage points in the median, but by 19 to 28 in copper, TiN and AuAl₂, and in an earlier test by 38 in VN."}, "notes": ["The spectrum is that of independent particles, without local fields or spin–orbit coupling. The free electrons' damping isn't calculated, but taken as 0.1 eV. The transitions between bands are smeared by 0.1 eV, and their lifetimes, which would smooth peaks and dips, are left out.", "A reflectance is a flat surface's at normal incidence, and the colour is that of its mirror reflection in daylight. They and ε are means over polarisations. The film is free-standing and has that mean ε, and the sunlight is AM1.5G. The sphere is far smaller than the wavelength, and a value for a range is a mean over photon energy.", "The lowest plasmon is taken as the first energy at which ε₁ rises through zero with an ε₂ under 2, or under 5 if that zero is sharp. The strongest peak of energy loss can lie far higher."], "structure": {"cell": {"a": 8.26, "c": 21.057}, "sites": [["Y", "6c", 0, 0, 0.2632], ["Y", "18h", 0.1639, 0.8361, 0.5955], ["As", "3a", 0, 0, 0], ["P", "9e", 0.5, 0, 0], ["Te", "3b", 0, 0, 0.5], ["Te", "9d", 0.5, 0, 0.5]], "relaxed_in": "r²SCAN+rVV10", "starting_structure": "a calculated one from the Alexandria database"}, "values": {"unscreened_plasma_energy_of_free_electrons_eV": 3.74, "least_unscreened_plasma_energy_over_polarisations_eV": 2.61, "polarisation_of_plasmon_and_onset": "across c", "lowest_plasmon_eV": 1.46, "interband_onset_eV": null, "width_of_clear_window_above_plasmon_eV": 0.0, "reflectance_percent": {"450 nm": 29, "550 nm": 27, "633 nm": 25, "650 nm": 25}, "permittivity_at_633_nm": {"ε1": 5.5, "ε2": 5.5}, "interband_ε2": {"0.5 eV": 8.9, "0.75 eV": 4.6, "1 eV": 2.4, "1.25 eV": 1.5, "1.5 eV": 3.0, "2 eV": 5.2, "3 eV": 6.8, "5 eV": 9.9}, "colour_CIELAB": {"L*": 58, "a*": 0, "b*": -4, "C*": 4}, "sunlight_absorbed_by_an_opaque_piece_percent": 62, "daylight_through_a_10_nm_film_percent": 56, "width_of_hyperbolic_range_eV": 0.51, "absorption_of_a_small_sphere_in_water_um2_per_um3": {"400 to 700 nm": 11, "700 to 1350 nm": 14}, "mean_interband_ε2_from_800_to_2500_nm": 3.5}, "ground_state": {"method": "r²SCAN+rVV10", "program": "dft", "energy_above_hull_meV_per_atom": 15, "magnetic_order": "none"}, "notes_on_the_results": {"notes": ["The free electrons' plasma energy is 3.74 eV (4.2 across c and 2.6 along c). The plasmon is given for light polarised across c, where the crystal conducts best. With the transitions between bands, the lowest plasmon lies at 1.46 eV, where that polarisation's ε₁ rises through zero and ε₂, with the free electrons' part, is 2.0. With such a loss a zero counts only if its width is under a fifth of its energy, and this one's width is 0.20 eV, which depends on the assumed damping. By axis, the lowest plasmons are: 1.46 eV across c and 0.79 eV along c.", "Up to 8 eV, the mean ε₂ of the transitions between bands has a local peak of 11 at 4.7 eV. For light polarised across c, the ε₂ of the transitions between bands is already over 1 at 0.3 eV, the lowest energy that is looked at, so no onset is given. It is over 1 at the plasmon, so no clear window, in which it would stay under 1, opens there.", "At 633 nm, by axis, ε is 5.1 + 3.9i across c and 6.3 + 8.5i along c. Depending on the polarisation, it reflects 22% across c and 33% along c, a contrast of 12 points by the unrounded values.", "Between 0.5 and 5 eV, a small sphere of it in water absorbs with its most prominent peak at 1.32 eV, where its cross-section for each volume is 39 μm² per μm³ and ε is −3.1 + 2.4i for the polarisation that absorbs most. The sphere's plasmon needs ε₁ near −3.5 and a small ε₂.", "From 0.85 eV to 1.36 eV the crystal is hyperbolic: ε₁ is negative for one polarisation and positive for another, and in both larger in size than ε₂. The loss matters least at 0.92 eV, where ε is −16 + 6.3i across c and 4.0 + 1.5i along c. Its lower end is set by the positive ε₁, and just beyond it ε is 1.8 + 1.8i along c. Its upper end is set by the negative ε₁, and just beyond it ε is −2.0 + 2.1i across c."]}, "run_times": {"this_property": ["r²SCAN+rVV10 single point with independent-particle optics (16 atoms, 162 k-points, 81-point k-mesh for the optics, 246 bands, k·p interpolation between the k-points): 51 s on 16 vCPUs (AMD EPYC)."]}}